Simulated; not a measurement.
{"formula": "TaSe2", "space_group": "R3m", "property": "surface energy and band edges", "of": {"face": "(0 0 0 1)", "terminations": ["Se, with Ta at 1.66 Å beneath it as cut", "Se, with Ta at 1.67 Å beneath it as cut"]}, "method": {"name": "r²SCAN+rVV10 on a slab", "program": "dft", "known_error": "Magnets with a gap are untested, and on ten faces of other crystals ionisation energies were on average 0.8 eV too low in r²SCAN and 0.4 eV off in HSE06, and up to 1.7 and 1.1 too low."}, "notes": ["The slab was started in the crystal's magnetic order, and no other was tried at the face.", "Layers, chains or molecules can stay where the learned potential left them, with forces under the limit, so the outer atoms' moves are unsure.", "The moments are sizes, for each element's outermost atoms, however deep those lie. Each is within a sphere whose radius is about 0.4 of its atom's shortest bond, so a change in that bond at the face changes the value by that alone.", "The cut breaks no bond between nearest neighbours.", "The slab's two sides differ, so its energy and stress are their means, and any pair of numbers is in the order of the terminations.", "The slab's atoms weren't shaken in DFT, so any distortion that orders the orbitals at the face may have been missed. In our tests with a U on six faces whose ions have a choice of orbitals, shaking lowered two surface energies, by 12 and 23%.", "The slab is bare and stoichiometric. A learned potential (PET-OMat) chose its cut and starting positions, from which r²SCAN+rVV10 relaxed it, with its middle held. A reconstruction may have been missed.", "The remaining notes are on the crystal's structure and ground state.", "The ground state's two gaps alone don't show whether spin–orbit coupling has inverted the bands.", "The magnetic orders were compared without spin–orbit coupling, which is strong on Ta, and can change which is lowest.", "r²SCAN+rVV10 can choose the wrong magnetic order, or give one to a crystal that really has none."], "caution": "Some of these results are doubtful; see the notes after them.", "structure": {"cell": {"a": 3.452, "c": 19.481}, "sites": [["Ta", "3a", 0, 0, 0], ["Se", "3a", 0, 0, 0.2479], ["Se", "3a", 0, 0, 0.419]], "relaxed_in": "r²SCAN+rVV10", "starting_structure": "a calculated one from the Materials Project", "slab": {"atoms": 36, "thickness_A": 19.5, "surface_cell": {"a": 3.46, "b": 11.94, "gamma": 90.0}}}, "values": {"mean_surface_energy_J_per_m2": 0.19, "cleavage_energy_meV_per_A2": 23.4, "ionisation_energy_eV": [5.61, 5.75], "electron_affinity_eV": [5.42, 5.56], "mean_tensile_surface_stress_averaged_over_directions_N_per_m": 0.0, "outer_atoms_move_out_from_slab_middle_A": [{"Se": 0.0}, {"Se": 0.0}], "moment_within_spheres_of_topmost_atoms_μB": [{"Ta": 0.27}, {"Ta": 0.27}], "their_moment_within_spheres_in_the_crystal_μB": [{"Ta": 0.26}, {"Ta": 0.26}]}, "ground_state": {"method": "r²SCAN+rVV10", "program": "dft", "energy_above_hull_meV_per_atom": 0, "magnetic_order": "antiferromagnetic"}, "notes_on_the_results": {"notes": ["A calculation of the band edges in HSE06 failed, since the slab's spins changed in one of its runs.", "The values leave out spin–orbit coupling, which takes the crystal's gap from 0.19 to 0.06 eV, and can move both band edges. If it inverts the bands, the real face may have states that cross the gap.", "The remaining notes are on the crystal's structure and ground state.", "In its magnetic order, a distortion shifts atoms by up to 0.01 Å, which is averaged out in the structure that is given.", "Calculated moments can open a gap as narrow as this crystal's in one that is really a metal, as r²SCAN's do in TaSe₂, though a real gap may also be wider."]}, "run_times": {"this_property": ["The learned potential PET-OMat, first guess at the structure, which DFT may not use (12 atoms): 9 s on 4 vCPUs (AMD EPYC).", "The learned potential PET-OMat, screening and relaxations of candidate slabs (at most 96 atoms, 12 faces): 1.8 min on 16 vCPUs (Intel Xeon).", "r²SCAN+rVV10 single point, 5 runs (spin-polarised): from 98 s (24 atoms, 27 k-points, cell with vacuum) to 13 min (24 atoms, 10 k-points, cell with vacuum) on 16 vCPUs, summing to 30 min.", "r²SCAN+rVV10 relaxation in a fixed cell, 2 runs (14 k-points, spin-polarised, cell with vacuum): 3.0 min (24 atoms, 3 steps) and 3.9 min (36 atoms, 2 steps) on 16 vCPUs (AMD EPYC).", "r²SCAN+rVV10 single point with band energies, 2 runs (spin-polarised): 27 s (12 atoms, 90 k-points, bands at 1 k-point) and 23 min (36 atoms, 27 k-points, bands at 23 k-points, cell with vacuum) on 16 vCPUs.", "r²SCAN+rVV10 single point with band energies (12 atoms, 36 k-points, bands at 1 k-point, spin-polarised): 1.7 min on 4 vCPUs (Intel Xeon).", "HSE06 single point with band energies, 2 runs (12 atoms, 36 k-points, spin-polarised): 9.5 min (bands at 8 k-points) and 9.8 min (bands at 5 k-points) on 16 vCPUs.", "PBEsol+U single point (12 atoms, 15 k-points, spin-polarised): 15 s on 4 vCPUs (Intel Xeon).", "HSE06 single point, 2 runs (spin-polarised): 3.1 min (12 atoms, 36 k-points) and 76 min (24 atoms, 10 k-points, cell with vacuum) on 16 vCPUs (Intel Xeon).", "Together these used 43 vCPU-hours."]}}